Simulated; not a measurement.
{"formula": "Fr3PaF8", "space_group": "I4/mmm", "property": "refractive index and optical absorption", "method": {"name": "r²SCAN by independent particles, moved to HSE06's gap, without excitons, local fields, phonons or spin–orbit coupling", "program": "dft", "known_error": "In our tests on 54 crystals with direct gaps over 1.2 eV, it missed the refractive index measured below the gap by 3% on average, while Abbe numbers were about a quarter too high, and absorption near the edge was often only half the measured."}, "notes": ["If p, d or f levels of Pa form a band edge, spin–orbit coupling mixes them, which can brighten a weak or forbidden transition, though not one that parity forbids. r²SCAN misplaces the f levels of Pa, so the transitions from or to them are unreliable.", "The onsets share the error of HSE06's gap. In our three tests on gaps that end in an empty f level, HSE06 without spin–orbit coupling lay 0 to 1.1 eV above the measured optical gap.", "Coordinates of k are in the reciprocal axes of the conventional cell.", "The remaining notes are on the crystal's structure and ground state.", "Nearly all the compounds of Fr from which the hull is built are copies of like elements' compounds, so a missing competing phase is likelier than usual.", "Few compounds of Pa have been made, so a missing competing phase is likelier than usual.", "Where empty 5f levels set the gap, that in r²SCAN can be far narrower than a hybrid functional's, and we haven't tested it against measurement.", "With spin–orbit coupling a gap in r²SCAN is usually too narrow, so it needn't be nearer the real one than the gap without."], "caution": "Some of these results are doubtful; see the notes after them.", "values": {"refractive_index_at_long_wavelengths": 1.54, "electronic_permittivity": 2.37, "refractive_index_at_589_nm": 1.55, "birefringence_at_long_wavelengths": 0.001, "birefringence_at_589_nm": 0.001, "abbe_number": 65, "onset_of_direct_absorption_at_1_per_μm_eV": 6.74, "onset_above_band_gap_eV": 0.02, "onset_of_direct_absorption_at_10_per_μm_eV": 6.93, "direct_absorption_at_589_nm_per_μm": 0, "efficiency_of_an_ideal_solar_cell_0.5_μm_thick_by_direct_absorption_percent": 0.0}, "structure": {"cell": {"a": 6.604, "c": 12.934}, "sites": [["Fr", "2a", 0, 0, 0], ["Fr", "4d", 0, 0.5, 0.25], ["Pa", "2b", 0, 0, 0.5], ["F", "16m", 0.1939, 0.1939, 0.4009]], "relaxed_in": "r²SCAN", "starting_structure": "a guess, made by putting other elements into another crystal's structure, with its cell estimated from like compounds, by learned potentials and a fit to DFT's volumes"}, "ground_state": {"method": "r²SCAN", "program": "dft", "energy_above_hull_meV_per_atom": 0, "magnetic_order": "none"}, "notes_on_the_results": {"notes": ["Every transition is moved up by 1.65 eV, which makes the least direct gap 6.73 eV, as in HSE06. That is also its band gap, to within 0.02 eV.", "The transition across r²SCAN's least direct gap, at the zone-boundary point k = (0.5, 0.5, 0), is forbidden or nearly so: its Kane energy 2|p|²/m is under 0.01 eV. No transition at that point up to 3.0 eV higher has a mean Kane energy of 1 eV.", "The polarisations' onsets lie close together: their spread, from where one reaches 1 per μm to where all do, is 0.03 eV.", "Up to 14 eV, the mean ε₂, smoothed by 0.1 eV, has 5 peaks, of which the lowest in energy and the most prominent are 2.4 at 7.2 eV, 1.4 at 8.7 eV, 1.7 at 10.3 eV and 3.0 at 12.3 eV.", "Spin–orbit coupling, which is left out, narrows the least direct gap by 0.36 eV, and may move the onsets by as much."]}, "run_times": {"this_property": ["HSE06 single point with band energies (12 atoms, 16 k-points, bands at 4 k-points): 1.9 min on 16 vCPUs (AMD EPYC).", "r²SCAN single point with independent-particle optics, 2 runs (12 atoms, 75 k-points): 14 s (1 k-point for the optics, 43 empty bands) and 75 s (65 empty bands, k·p interpolation between the k-points) on 4 vCPUs.", "Together these used 36 vCPU-minutes."]}}